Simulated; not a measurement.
{"formula": "AgP15", "space_group": "P-1", "property": "refractive index and optical absorption", "method": {"name": "r²SCAN+rVV10 by independent particles, moved to HSE06's gap, without excitons, local fields, phonons or spin–orbit coupling", "program": "dft", "known_error": "In our tests on 54 crystals with direct gaps over 1.2 eV, it missed the refractive index measured below the gap by 3% on average, while Abbe numbers were about a quarter too high, and absorption near the edge was often only half the measured."}, "notes": ["Local fields would lower the index and the absorption most for light polarised perpendicular to its layers. In our tests on four layered semiconductors, that index less the one within the layers was 0.2 to 0.6 too high, so a large birefringence may be half the real one, and a small one many times too small or of the wrong sign.", "The onsets share the error of HSE06's gap. In our tests on 80 compounds of Cu or Ag, HSE06 missed the measured gap by 0.35 eV on average, and was usually too narrow.", "Coordinates of k are in the reciprocal axes of the conventional cell.", "The remaining notes are on the crystal's structure and ground state.", "A crystal with this formula and space group has been made, but this one began from another, predicted structure, and needn't have the same arrangement of atoms.", "The gap in r²SCAN+rVV10 is typically 20 to 30% too narrow, by our tests."], "caution": "Some of these results are doubtful; see the notes after them.", "values": {"refractive_index_at_long_wavelengths": 3.21, "electronic_permittivity": 10.3, "refractive_index_at_589_nm": 3.85, "refractive_index_at_589_nm_by_polarisation": {"at 45° from a": 3.43, "at 35° from c": 3.89, "at 43° from b": 4.2}, "birefringence_at_long_wavelengths": 0.385, "birefringence_at_589_nm": 0.766, "abbe_number": null, "onset_of_direct_absorption_at_1_per_μm_eV": 1.97, "onset_above_band_gap_eV": 0.33, "onset_of_direct_absorption_at_10_per_μm_eV": 2.36, "direct_absorption_at_589_nm_per_μm": 8.1, "efficiency_of_an_ideal_solar_cell_0.5_μm_thick_by_direct_absorption_percent": 19.4}, "structure": {"cell": {"a": 6.986, "b": 8.995, "c": 11.191, "alpha": 100.17, "beta": 99.13, "gamma": 106.04}, "sites": [["Ag", "2i", 0.1679, 0.2753, 0.5007], ["P", "2i", 0.0568, 0.4526, 0.2276], ["P", "2i", 0.0398, 0.8372, 0.3475], ["P", "2i", 0.1099, 0.2362, 0.8539], ["P", "2i", 0.1206, 0.6518, 0.6434], ["P", "2i", 0.1682, 0.8271, 0.0722], ["P", "2i", 0.1813, 0.4949, 0.9027], ["P", "2i", 0.1966, 0.0772, 0.1479], ["P", "2i", 0.2447, 0.6856, 0.3464], ["P", "2i", 0.2684, 0.0797, 0.3506], ["P", "2i", 0.2797, 0.8824, 0.7757], ["P", "2i", 0.3668, 0.5487, 0.6286], ["P", "2i", 0.4112, 0.7758, 0.2101], ["P", "2i", 0.4591, 0.5674, 0.8263], ["P", "2i", 0.4489, -0.0021, 0.651], ["P", "2i", 0.4857, 0.1769, 0.095]], "relaxed_in": "r²SCAN+rVV10", "starting_structure": "a calculated one from the Alexandria database"}, "ground_state": {"method": "r²SCAN+rVV10", "program": "dft", "energy_above_hull_meV_per_atom": 6, "magnetic_order": "none"}, "notes_on_the_results": {"notes": ["Every transition is moved up by 0.50 eV, which makes the least direct gap 1.83 eV, as in HSE06. The band gap in HSE06 is 1.64 eV, and without phonons nothing is absorbed between the two.", "The transition across r²SCAN+rVV10's least direct gap, at a point near k = (0.38, −0.65, 0.01), is weak: its Kane energy 2|p|²/m is 0.02 eV, as a mean over polarisations. The first transition at that point whose mean Kane energy is 1 eV or more lies 1.66 eV higher.", "The polarisations' onsets lie close together: their spread, from where one reaches 1 per μm to where all do, is 0.05 eV.", "Up to 9 eV, the mean ε₂, smoothed by 0.1 eV, has a peak of 17 at 5.6 eV.", "Light of 589 nm lies above the direct gap, so the index there is the real part of a complex one, which we haven't tested and which can change fast with the wavelength. The mean index rises by 0.1736 from 656 to 486 nm, for an Abbe number of 16.3, which doesn't count, since the crystal absorbs at or near those wavelengths.", "Sunlight (AM1.5G) offers 24.3 mA/cm² above the band gap of 1.64 eV, of which a film 500 nm thick on a mirror, with no reflection at its front, absorbs 15.8 by direct transitions. With only the radiative loss of a perfect absorber with that gap, a film's efficiency would be 19.4%.", "The remaining notes are on the crystal's structure and ground state.", "The crystal's relaxation moved far from the starting structure."]}, "run_times": {"this_property": ["HSE06 single point with band energies (32 atoms, 18 k-points, bands at 9 k-points): 44 s on 32 vCPUs (AMD EPYC).", "r²SCAN+rVV10 single point with independent-particle optics (32 atoms, 30 k-points, 218 bands, k·p interpolation between the k-points): 48 s on 16 vCPUs (AMD EPYC).", "r²SCAN+rVV10 single point with independent-particle optics (32 atoms, 30 k-points, 1 k-point for the optics, 45 empty bands): 31 s on 16 vCPUs (AMD EPYC).", "Together these used 45 vCPU-minutes."]}}